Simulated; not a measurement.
{"formula": "SrNbH5", "space_group": "Pnnm", "property": "electric field gradients and quadrupole couplings", "method": {"name": "r²SCAN", "program": "dft", "known_error": "In our tests on 74 crystals, 83 quadrupole couplings of various elements lay typically 10% from the measured ones, and within 25% four times in five, though small ones can be far off."}, "notes": ["The gradients are for atoms at rest. Vzz is the tensor's principal value of largest size. A coupling is the size of eQVzz/h, for the isotope's tabulated quadrupole moment Q (Stone, IAEA, INDC(NDS)-0833, 2021). A site's number counts its element's sites in the structure's order.", "Our tests had no ²H.", "The remaining notes are on the crystal's structure and ground state.", "The crystal's relaxation began in space group Pmn2_1 with 28 atoms in the primitive cell, and ended within 0.03 Å of the higher symmetry of space group Pnnm."], "caution": "Some of these results are doubtful; see the notes after them.", "structure": {"cell": {"a": 4.739, "b": 12.401, "c": 5.301}, "sites": [["Sr", "4g", 0.2425, 0.1515, 0], ["Nb", "4g", 0.2385, 0.4453, 0], ["H", "4e", 0, 0, 0.2493], ["H", "4f", 0, 0.5, 0.2736], ["H", "4g", 0.1648, 0.6021, 0], ["H", "8h", 0.241, 0.8285, 0.2686]], "relaxed_in": "r²SCAN", "starting_structure": "a guess, made by putting other elements into another crystal's structure, and relaxing or resizing it with learned potentials"}, "values": {"sites": {"Sr": {"Vzz_1e21_V_per_m2": -3.44, "asymmetry": 0.66, "isotope": "87Sr", "quadrupole_coupling_size_MHz": 25.4, "highest_NQR_line_MHz": 4.07}, "Nb": {"Vzz_1e21_V_per_m2": -4.71, "asymmetry": 0.2, "Vzz_axis": "at 50° to the line to its nearest atom, an H", "isotope": "93Nb", "quadrupole_coupling_size_MHz": 36.4, "highest_NQR_line_MHz": 6.05}, "H1": {"Vzz_1e21_V_per_m2": -0.39, "asymmetry": 0.51, "isotope": "2H", "quadrupole_coupling_size_MHz": 0.027, "highest_NQR_line_MHz": 0.024}, "H2": {"Vzz_1e21_V_per_m2": -0.23, "asymmetry": 0.8, "isotope": "2H", "quadrupole_coupling_size_MHz": 0.016, "highest_NQR_line_MHz": 0.015}, "H3": {"Vzz_1e21_V_per_m2": 0.2, "asymmetry": 0.74, "isotope": "2H", "quadrupole_coupling_size_MHz": 0.014, "highest_NQR_line_MHz": 0.013}, "H4": {"Vzz_1e21_V_per_m2": 0.6, "asymmetry": 0.03, "isotope": "2H", "quadrupole_coupling_size_MHz": 0.042, "highest_NQR_line_MHz": 0.031}}}, "ground_state": {"method": "r²SCAN", "program": "dft", "energy_above_hull_meV_per_atom": 0, "magnetic_order": "none"}, "notes_on_the_results": {"notes": ["By Löwdin's projections, Nb's d orbitals hold 4.31 electrons, and dxy + dx²−y² − (dxz + dyz)/2 − dz² is −0.18, with z along the axis of Vzz. These counts move charge from anions to cations, so they compare only between sites with like neighbours, and to about 0.03 electron. A positive imbalance makes Vzz more positive, but uneven p orbitals, which aren't counted, often outweigh it.", "Where the asymmetry is near 1, Vzz's sign and axis say little.", "The remaining notes are on the crystal's structure and ground state.", "In r²SCAN, a gap as narrow as this crystal's is often half the real one, or less."]}, "run_times": {"this_property": ["r²SCAN single point with electric field gradients (28 atoms, 120 k-points): 10 s on 16 vCPUs (Intel Xeon).", "r²SCAN single point (28 atoms, 120 k-points): 15 s on 16 vCPUs (Intel Xeon).", "Together these used 6.7 vCPU-minutes."]}}